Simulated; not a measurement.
{"formula": "Mn2Pd5Pt2", "space_group": "P-1", "property": "magnetic moments under pressure", "method": {"name": "r²SCAN, from cells of slightly less and more volume with the shape and atoms relaxed, at 0 K", "program": "dft", "known_error": "In our tests of r²SCAN on three strongly magnetic metals, the net moment's fall with pressure was within 12% of the measured one in two of them, but three times too small in YFe₂, and in 29 crystals whose d ln m/d ln V was 1 or more, another meta-GGA found no magnetic order in half, and typically differed by a factor of two in the rest."}, "notes": ["The values leave out spin–orbit coupling.", "The remaining notes are on the crystal's structure and ground state.", "r²SCAN can give a metal moments that are too large, or that the real one lacks, and can choose the wrong order."], "structure": {"cell": {"a": 4.771, "b": 4.823, "c": 6.137, "alpha": 83.43, "beta": 75.33, "gamma": 80.13}, "sites": [["Mn", "2i", 0.1238, 0.215, 0.5588], ["Pd", "1a", 0, 0, 0], ["Pd", "2i", 0.2228, 0.4489, 0.1154], ["Pd", "2i", 0.4392, 0.8942, 0.2265], ["Pt", "2i", 0.3202, 0.6658, 0.6615]], "relaxed_in": "r²SCAN", "starting_structure": "a calculated one from the Alexandria database"}, "values": {"log_moment_slope_with_log_volume": 0.36, "hydrostatic_bulk_modulus_GPa": 178}, "ground_state": {"method": "r²SCAN", "program": "dft", "energy_above_hull_meV_per_atom": 30, "magnetic_order": "antiferromagnetic"}, "notes_on_the_results": {"notes": ["With 2% less and more volume (steps of 0.02 in ln V), and the shape and atoms relaxed, in the same magnetic order, the pressure changes by +3.75 and −3.37 GPa, which is a bulk modulus of 178 GPa. Each 1% of volume changes a by 0.32%, b by 0.35% and c by 0.34%, and the angles too.", "The integral of the spin density's size, which is 1.04 μB per atom, changes by −0.73% when squeezed and by +0.70% when stretched, so d ln m/d ln V is 0.36."]}, "run_times": {"this_property": ["r²SCAN relaxation in a fixed cell, 9 runs (18 atoms, 336 k-points, spin-polarised): from 2.1 min (1 step) to 5.5 min (3 steps) on 16 vCPUs (Intel Xeon), summing to 30 min."]}}